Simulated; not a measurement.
{"series": "The residual resistivity of amorphous Ta–Al–C with about 40 at.% C", "what_changes": "the share of Al, in place of Ta", "about": "These values are gathered from the members' own records, and the series may have further members that aren't given here. A pair of members is compared in the methods that have both. The methods disagree on it if two put it in opposite orders, each by more than any stated margin, and it's otherwise too close to tell if one is within that margin. Signs are counted likewise. A percentage is null where the mean size is within the margin. Agreement between methods doesn't show that they're right.", "quantities": [{"quantity": "the residual resistivity, in µΩ·cm", "methods_and_checks": ["The Kubo–Greenwood formula on plane-wave DFT in VASP, with our own extrapolation from an added scattering rate η to none, in three glasses of about 140 atoms that a learned potential quenched, with their atoms at rest after relaxations by a learned potential and then PBEsol. The cells' scatter leaves a value unsure by several per cent or more, in all the methods alike, so close members' order is unsure. We haven't tested the size of the glass's cell, or the speed of its quench. This method missed its lab check on glasses. r²SCAN (or PBEsol, for one with moments) was off by a factor of 1.5 on average, where our limit for passing is 1.35, against the measured resistivities of 14 amorphous alloys of transition metals with Si, Al or N. It was too low for 12 of them, and sevenfold too low for the richest in Si. It also put two of Ti with Si in the wrong order, among three pairs that differ only in composition. All were of two elements, only one had N, and none had Cu, Ru, Rh, Ir, B, C, O or two transition metals."], "members": [{"member": "12.1 at.% Al", "note": "Up to 8 of a cell's light atoms ended within 1.6 Å of another, and so are bonded to each other. A glass has some crystalline order, by its bonds' orientations or its Bragg peaks.", "r²SCAN": 209.0, "PBEsol": 202.0, "LDA": 202.0}, {"member": "24.3 at.% Al", "note": "Up to 14 of a cell's light atoms ended within 1.6 Å of another, and so are bonded to each other.", "r²SCAN": 232.0, "PBEsol": 219.0, "LDA": 219.0}], "agreement": {"margin": 10.0, "all methods": {"on_each_member's_sign": {"agree": 2, "disagree": 0}, "on_each_pair's_order": {"agree": 1, "disagree": 0}}, "PBEsol against r²SCAN": {"on_each_member's_sign": {"agree": 2, "disagree": 0}, "on_each_pair's_order": {"agree": 1, "disagree": 0}, "mean_difference": -10.0, "mean_absolute_difference_as_percent_of_the_mean_size": 4.5, "mean_absolute_difference_in_changes_between_members_as_percent_of_their_mean_size": 26.1}, "LDA against r²SCAN": {"on_each_member's_sign": {"agree": 2, "disagree": 0}, "on_each_pair's_order": {"agree": 1, "disagree": 0}, "mean_difference": -10.0, "mean_absolute_difference_as_percent_of_the_mean_size": 4.5, "mean_absolute_difference_in_changes_between_members_as_percent_of_their_mean_size": 26.1}}}]}